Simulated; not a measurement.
{"formula": "C10H18CaCl2N2O4", "space_group": "P2_1/c", "property": "one free layer's structure and bands, and the energy to peel it off the crystal", "method": {"name": "r²SCAN+rVV10, with HSE06 for the gap that is marked so", "program": "dft", "known_error": "In our tests its exfoliation energies lay within the wide scatter of measurements for three crystals and 35% under the one measurement for a fourth, the gaps of 11 monolayers were on average a fifth narrower than tunnelling spectra give on a substrate (which itself narrows them), and the ionisation energies of three dichalcogenides were within 0.15 eV of the usual values on a substrate, so that with the narrow gaps their affinities came out 0.4 to 0.6 eV too large, while wide-gap BN's ionisation energy was 1.5 eV too small. Those tests were all without HSE06."}, "notes": ["X lies along the layer's a, and Y along its b.", "The layer's values leave out spin–orbit coupling.", "The shortest contact between the crystal's layers is H–H.", "The layer was relaxed with about 14 Å of vacuum between its images, keeping its symmetry, and wasn't tested for distortions or unstable vibrations. Its cell is converged to about 0.3% by its stress, with any steps made between relaxations in fixed cells.", "The space group and the ground state are the bulk crystal's, as are the sizes of the errors in the later notes, though their warnings about the method hold for the layer too.", "The remaining notes are on the crystal's structure and ground state.", "The gap in r²SCAN+rVV10 is typically 20 to 30% too narrow, by our tests."], "caution": "Some of these results are doubtful; see the notes after them.", "values": {"exfoliation_energy_meV_per_Å2": 14.7, "exfoliation_energy_meV_per_atom": 14, "layer_band_gap_eV": 5.49, "layer_gap_is_direct": null, "layer_least_direct_gap_eV": 5.5, "layer_least_direct_gap_at": "Γ", "layer_band_gap_hse06_eV": 6.04, "layer_ionisation_energy_eV": 5.91, "layer_electron_affinity_eV": 0.42, "layer_magnetic_order": "none", "layer_thickness_between_outermost_nuclei_Å": 10.27, "layer_strain_when_freed_percent": {"least": -1.1, "greatest": 0.5}, "layer_spacing_in_the_crystal_Å": 10.09, "shortest_contact_between_layers_Å": 2.48}, "structure": {"free_layer": {"layer_group_in_its_standard_setting": "p2_1/b11", "cell": {"a": 7.333, "b": 9.242, "gamma": 90.0}, "columns": ["element", "x", "y", "height_Å"], "atoms": [["Ca", 0.0, 0.5, 0.0], ["Ca", 0.5, 0.0, 0.0], ["C", 0.3682, 0.4279, -4.064], ["C", 0.8682, 0.0721, -4.064], ["C", 0.4546, 0.5736, -3.772], ["C", 0.9546, 0.9264, -3.772], ["C", 0.4977, 0.3229, -3.367], ["C", 0.9977, 0.1771, -3.367], ["C", 0.0398, 0.1006, -2.045], ["C", 0.5398, 0.3995, -2.045], ["C", 0.4073, 0.3599, -0.925], ["C", 0.9073, 0.1401, -0.925], ["C", 0.0927, 0.8599, 0.925], ["C", 0.5927, 0.6401, 0.925], ["C", 0.4602, 0.6005, 2.045], ["C", 0.9602, 0.8994, 2.045], ["C", 0.0023, 0.8229, 3.367], ["C", 0.5023, 0.6771, 3.367], ["C", 0.0454, 0.0736, 3.772], ["C", 0.5454, 0.4264, 3.772], ["C", 0.1318, 0.9279, 4.064], ["C", 0.6318, 0.5721, 4.064], ["O", 0.4134, 0.2324, -0.517], ["O", 0.9134, 0.2676, -0.517], ["O", 0.3037, 0.4581, -0.498], ["O", 0.8037, 0.0419, -0.498], ["O", 0.1963, 0.9581, 0.498], ["O", 0.6963, 0.5419, 0.498], ["O", 0.0866, 0.7324, 0.517], ["O", 0.5866, 0.7676, 0.517], ["N", 0.0235, 0.9418, -2.361], ["N", 0.5235, 0.5582, -2.361], ["N", 0.4765, 0.4418, 2.361], ["N", 0.9765, 0.0582, 2.361], ["H", 0.3557, 0.4083, -5.135], ["H", 0.8557, 0.0917, -5.135], ["H", 0.0739, 0.9062, -4.396], ["H", 0.5739, 0.5938, -4.396], ["H", 0.1234, 0.1876, -3.947], ["H", 0.6234, 0.3124, -3.947], ["H", 0.3631, 0.6658, -3.816], ["H", 0.8631, 0.8342, -3.816], ["H", 0.2321, 0.4246, -3.622], ["H", 0.7321, 0.0754, -3.622], ["H", 0.4433, 0.2146, -3.198], ["H", 0.9433, 0.2854, -3.198], ["H", 0.1503, 0.8938, -2.256], ["H", 0.6503, 0.6062, -2.256], ["H", 0.4332, 0.6025, -1.689], ["H", 0.9332, 0.8975, -1.689], ["H", 0.1775, 0.1217, -1.688], ["H", 0.6775, 0.3783, -1.688], ["H", 0.3225, 0.6217, 1.688], ["H", 0.8225, 0.8783, 1.688], ["H", 0.0668, 0.1025, 1.689], ["H", 0.5668, 0.3975, 1.689], ["H", 0.3497, 0.3938, 2.256], ["H", 0.8497, 0.1062, 2.256], ["H", 0.0567, 0.7146, 3.198], ["H", 0.5567, 0.7854, 3.198], ["H", 0.2679, 0.9246, 3.622], ["H", 0.7679, 0.5754, 3.622], ["H", 0.1369, 0.1658, 3.816], ["H", 0.6369, 0.3342, 3.816], ["H", 0.3766, 0.6876, 3.947], ["H", 0.8766, 0.8124, 3.947], ["H", 0.4261, 0.4062, 4.396], ["H", 0.9261, 0.0939, 4.396], ["H", 0.1443, 0.9083, 5.135], ["H", 0.6443, 0.5917, 5.135], ["Cl", 0.4442, 0.9143, -2.588], ["Cl", 0.9442, 0.5857, -2.588], ["Cl", 0.0558, 0.4143, 2.588], ["Cl", 0.5558, 0.0857, 2.588]], "relaxed_in": "r²SCAN+rVV10"}, "bulk_crystal": {"cell": {"a": 10.581, "b": 9.197, "c": 7.417, "beta": 107.44}, "sites": [["Ca", "2a", 0, 0, 0], ["C", "4e", 0.0906, 0.1393, 0.633], ["C", "4e", 0.2011, 0.1018, 0.5473], ["C", "4e", 0.3306, 0.1812, 0.6454], ["C", "4e", 0.3755, 0.5686, 0.2077], ["C", "4e", 0.3998, 0.078, 0.8053], ["O", "4e", 0.0477, 0.2335, 0.1085], ["O", "4e", 0.052, 0.0404, 0.7212], ["N", "4e", 0.2355, 0.5571, 0.0784], ["H", "4e", 0.1648, 0.1224, 0.396], ["H", "4e", 0.1698, 0.6032, 0.1396], ["H", "4e", 0.2261, 0.606, 0.9493], ["H", "4e", 0.3119, 0.2097, 0.1895], ["H", "4e", 0.3533, 0.0802, 0.9185], ["H", "4e", 0.3896, 0.1914, 0.5477], ["H", "4e", 0.3818, 0.6623, 0.2991], ["H", "4e", 0.4394, 0.585, 0.1181], ["H", "4e", 0.5054, 0.1001, 0.8635], ["Cl", "4e", 0.2551, 0.5877, 0.6718]], "relaxed_in": "r²SCAN+rVV10", "starting_structure": "a measured one from the Crystallography Open Database"}}, "ground_state": {"method": "r²SCAN+rVV10", "program": "dft", "energy_above_hull_meV_per_atom": 113, "magnetic_order": "none"}, "notes_on_the_results": {"notes": ["The layer's gap comes out indirect, with its valence top at a point 0.5 of the way from Γ to X and its conduction bottom at Γ, but by under 0.1 eV, too little for the method to settle.", "In HSE06, by the DFT code, at the same positions and without spin–orbit coupling, the layer's gap is 6.04 eV, direct or nearly so. The crystal's gap in HSE06 is 6.67 eV.", "The lowest empty level lies so near the vacuum's that it may be a diffuse state, which spreads out from the layer's faces. Its depth, and so the gap and the affinity, can depend much on the functional."]}, "run_times": {"this_property": ["r²SCAN+rVV10 single point, 11 runs (74 atoms): from 10 s (3×3×3 k-mesh) to 16 s (9 k-points, cell with vacuum) on 16 vCPUs (AMD EPYC), summing to 2.5 min.", "r²SCAN+rVV10 relaxation in a fixed cell, 7 runs (74 atoms): from 25 s (3×3×3 k-mesh, 9 steps) to 48 s (9 k-points, cell with vacuum, 12 steps) on 16 vCPUs (AMD EPYC), summing to 3.9 min.", "r²SCAN+rVV10 single point with band energies, 2 runs (74 atoms, 9 k-points, cell with vacuum): 49 s (bands at 36 k-points) and 52 s (bands at 40 k-points) on 16 vCPUs (AMD EPYC).", "HSE06 single point with band energies, 2 runs (74 atoms): 26 s (12 k-points, bands at 3 k-points) and 55 s (4 k-points, bands at 4 k-points, cell with vacuum) on 32 vCPUs (AMD EPYC).", "Together these used 2.9 vCPU-hours."]}}